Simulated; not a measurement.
{"material": "amorphous Si₄₇Te₅₃", "family": "infrared chalcogenide glasses", "design": {"base": "Te", "second": "Si", "second_percent": 47, "third": null, "third_percent": 0, "fourth": null, "fourth_percent": 0}, "nominal_atomic_percent": {"Si": 47.0, "Te": 53.0}, "method": "One cell of this glass, which learned potentials quenched from the melt and DFT then relaxed. One cell's values scatter about the glass's. The melts were cooled under a load, which was chosen to bring six trial glasses near their measured densities. So fast a quench leaves more disorder than a real glass has, and the composition may really crystallise or unmix. VASP then calculated the cells in r²SCAN+rVV10 at one k-point, without spin. A learned potential proposes how the ions follow a strain or a field, and directions in which it slides are pinned. That can leave one cell's modulus a fifth too high. The moduli are Voigt's averages, an upper bound. Neighbours are counted within 0.4 Å of the sum of their covalent radii but not across four-membered rings, and their means are over the atoms. The mean bond length averages each kind of bond's median. The formation energy is from the elements' crystals and molecules, with no correction. The electrons' responses are plain r²SCAN's. The spectrum is of independent electrons on a finer mesh, with the empty bands raised by HSE06's shift. Tauc's line is fitted where α is 100,000 to 400,000 per cm. The index is at 1550 nm, from that spectrum alone. The index leaves out the defects' absorption, below the Tauc gap or under 0.25 eV in r²SCAN. A nearly gapless cell's index can be a fifth from the others'.", "check_against_measurements": {"summary": "Against measurements on chalcogenide films and glasses, this method's mean error, and its root-mean-square error in a change, were: density 3% low and 4% (32 cases, and 1 with no value); Young's modulus 14% low and 20% (32 cases); index 7% high and 11% (18 cases); dielectric constant κ 4% high and 24% (8 cases, and 2 with no value); Tauc gap 22% low and 29% (27 cases). Over amorphous materials of all sorts, they were 1% high and 2% for 50 bond lengths, and 1% high and 13% for 53 coordination numbers. Between like materials the Tauc gap did no better than predicting no change. There were too few cases to judge dielectric constant κ. No formation energy or thermal conductivity was compared.", "properties": {"density": {"bar": "met", "least_change_taken_as_resolved": "10%"}, "Young's modulus": {"bar": "missed, with an error in a change of 20%, against a bar of 13% and 44% for predicting no change", "least_change_taken_as_resolved": "22%"}, "refractive index": {"bar": "missed, with an error in a change of 11%, against a bar of 3.5% and 22% for predicting no change", "least_change_taken_as_resolved": "13%"}, "mean bond length": {"bar": "missed, with an error in a change of 2.7% among films, against a bar of 2% and 22% for predicting no change", "least_change_taken_as_resolved": "4%"}, "mean coordination number": {"bar": "missed, with an error in a change of 13% (15% among films), against a bar of 10% and 69% for predicting no change", "least_change_taken_as_resolved": "17%"}}, "failed": {"Tauc gap, between like materials": "an error in a change of 29%, against a bar of 9% and 24% for predicting no change"}}, "atoms_in_the_cell": {"Si": 47, "Te": 53}, "density_g_per_cm3": 4.048, "youngs_modulus_gpa": 24.262, "mean_coordination": 2.94, "mean_bond_length_angstrom": 2.486, "formation_energy_ev_per_atom": 0.042, "static_dielectric_constant": 10.545, "refractive_index": 2.969, "tauc_gap_ev": 1.289, "bulk_modulus_gpa": 15.371, "shear_modulus_gpa": 9.807, "electronic_dielectric_constant": 8.336, "hse06_gap_between_levels_at_gamma_ev": 0.935, "failures": [], "structure_from_the_learned_potential": {"cubic_cell_side_angstrom": 14.867, "positions_angstrom": {"Si": [[10.378, 13.946, 5.927], [13.831, 2.298, 5.389], [12.032, 12.299, 5.815], [1.795, 13.631, 7.647], [0.153, 12.259, 3.117], [11.162, 1.053, 7.05], [11.406, 10.441, 13.488], [2.932, 6.041, 2.635], [0.227, 4.284, 5.651], [11.479, 0.95, 2.671], [10.138, 2.032, 8.975], [8.896, 3.035, 12.278], [11.37, 10.198, 4.948], [7.652, 10.815, 14.383], [13.55, 5.474, 7.06], [4.78, 6.334, 5.905], [8.089, 0.951, 9.201], [3.346, 7.048, 10.635], [4.556, 4.526, 1.808], [14.688, 2.151, 8.956], [4.832, 11.349, 0.862], [13.821, 13.411, 4.763], [5.017, 12.353, 7.482], [14.129, 0.584, 14.844], [3.328, 6.804, 13.696], [2.513, 13.412, 9.862], [7.648, 5.075, 0.433], [8.539, 12.978, 6.975], [2.096, 0.425, 11.151], [3.36, 6.19, 7.725], [13.554, 0.651, 3.755], [13.519, 1.022, 7.319], [2.24, 4.27, 6.902], [11.358, 8.37, 6.395], [14.296, 13.276, 13.873], [2.063, 2.343, 8.238], [8.439, 10.654, 6.7], [1.285, 2.674, 1.623], [11.55, 2.807, 5.501], [1.599, 12.565, 13.234], [11.351, 4.808, 6.608], [9.675, 8.984, 7.926], [0.288, 0.617, 2.104], [6.439, 13.87, 6.363], [14.451, 13.759, 7.018], [9.953, 9.2, 12.099], [9.98, 6.999, 13.043]], "Te": [[2.98, 14.665, 13.403], [6.841, 4.732, 2.858], [8.66, 2.817, 14.799], [0.263, 2.894, 14.191], [7.872, 7.358, 8.56], [11.04, 1.989, 11.41], [5.166, 5.006, 14.208], [5.842, 14.14, 3.92], [6.113, 9.163, 0.684], [13.186, 8.752, 14.207], [2.094, 13.82, 2.739], [11.202, 9.253, 9.926], [6.696, 1.407, 7.133], [10.555, 3.225, 3.224], [12.412, 12.488, 12.309], [11.599, 0.694, 0.168], [3.397, 2.402, 10.366], [13.701, 7.982, 7.3], [8.948, 10.238, 4.229], [0.632, 4.838, 3.108], [5.004, 13.109, 9.895], [12.808, 9.266, 3.082], [9.933, 11.053, 0.611], [14.258, 4.63, 9.367], [0.445, 9.919, 4.044], [2.781, 0.728, 6.44], [2.326, 8.267, 8.689], [3.727, 7.844, 4.179], [9.85, 14.055, 3.442], [4.211, 3.924, 5.29], [3.735, 2.161, 1.863], [7.285, 6.583, 5.919], [13.078, 11.953, 8.118], [2.416, 10.936, 0.109], [10.706, 6.483, 4.852], [9.819, 4.511, 8.569], [6.935, 1.773, 11.3], [6.023, 10.072, 7.175], [2.002, 7.524, 0.834], [4.948, 5.425, 9.532], [4.502, 8.518, 12.314], [5.045, 11.521, 3.401], [1.341, 11.483, 10.95], [13.508, 12.001, 1.053], [9.172, 7.066, 0.608], [12.41, 6.432, 12.795], [8.321, 5.509, 11.82], [1.697, 5.803, 12.084], [7.809, 10.44, 11.895], [6.28, 12.95, 14.467], [14.461, 0.833, 11.105], [8.792, 13.395, 9.456], [2.781, 11.643, 6.524]]}}, "structure_relaxed_by_dft": {"cubic_cell_side_angstrom": 14.912, "positions_angstrom": {"Si": [[10.444, 13.976, 5.965], [13.859, 2.253, 5.453], [12.084, 12.319, 5.853], [1.801, 13.676, 7.724], [0.165, 12.287, 3.192], [11.208, 1.05, 7.092], [11.513, 10.53, 13.503], [2.862, 6.058, 2.543], [0.222, 4.223, 5.672], [11.57, 0.9, 2.691], [10.191, 2.066, 9.008], [8.968, 3.02, 12.427], [11.391, 10.251, 4.959], [7.716, 10.787, 14.337], [13.555, 5.44, 7.024], [4.753, 6.337, 5.811], [8.138, 1.003, 9.237], [3.118, 7.176, 10.632], [4.569, 4.664, 1.606], [14.711, 2.187, 9.001], [4.949, 11.332, 0.901], [13.875, 13.442, 4.835], [5.077, 12.434, 7.474], [14.237, 0.528, 0.058], [3.02, 6.783, 13.667], [2.542, 13.451, 9.931], [7.777, 5.155, 0.207], [8.598, 13.025, 7.002], [2.131, 0.445, 11.194], [3.346, 6.254, 7.666], [13.626, 0.623, 3.803], [13.559, 0.984, 7.391], [2.245, 4.292, 6.9], [11.356, 8.42, 6.409], [14.404, 13.249, 14.041], [2.046, 2.414, 8.32], [8.479, 10.702, 6.757], [1.325, 2.666, 1.689], [11.574, 2.797, 5.513], [1.668, 12.577, 13.368], [11.346, 4.818, 6.591], [9.681, 8.998, 7.961], [0.358, 0.598, 2.177], [6.52, 13.936, 6.371], [14.501, 13.758, 7.096], [10.084, 9.176, 12.177], [10.146, 7.061, 13.283]], "Te": [[3.009, 14.713, 13.464], [6.823, 4.748, 2.705], [8.679, 2.681, 14.893], [0.251, 2.878, 14.332], [7.868, 7.335, 8.467], [11.087, 2.001, 11.427], [4.945, 5.2, 14.068], [5.897, 14.209, 3.929], [6.226, 9.131, 0.674], [13.346, 8.932, 14.242], [2.135, 13.824, 2.817], [11.245, 8.851, 9.959], [6.741, 1.426, 7.151], [10.601, 3.163, 3.227], [12.533, 12.603, 12.39], [11.703, 0.646, 0.189], [3.346, 2.53, 10.471], [13.716, 7.946, 7.244], [8.947, 10.265, 4.271], [0.569, 4.822, 3.141], [5.033, 13.169, 9.899], [12.818, 9.291, 3.103], [9.963, 11.188, 0.507], [14.112, 4.634, 9.381], [0.433, 9.918, 4.061], [2.833, 0.747, 6.585], [2.274, 8.34, 8.574], [3.674, 7.857, 4.075], [9.969, 14.016, 3.457], [4.158, 3.931, 5.235], [3.785, 2.27, 1.832], [7.269, 6.561, 5.826], [13.137, 11.906, 8.152], [2.514, 10.943, 0.204], [10.676, 6.527, 4.886], [9.9, 4.545, 8.614], [6.995, 1.86, 11.326], [6.045, 10.13, 7.148], [1.63, 7.357, 0.763], [4.803, 5.557, 9.594], [4.15, 8.652, 12.361], [5.183, 11.55, 3.44], [1.351, 11.546, 11.049], [13.495, 12.06, 1.179], [9.575, 6.99, 0.805], [12.597, 6.647, 12.774], [8.51, 5.54, 12.007], [1.333, 6.01, 11.978], [7.883, 10.305, 11.866], [6.346, 12.926, 14.474], [14.544, 0.856, 11.145], [8.831, 13.481, 9.478], [2.834, 11.759, 6.515]]}}, "run_times": ["melt and quench on a learned NEP in LAMMPS, and an anneal on PET-MAD-S 1.6, 6 runs (100 atoms): 819 to 846 s each on 4 vCPUs (AMD EPYC).", "r²SCAN+rVV10 relaxation in VASP, 6 runs (100 atoms): 345 to 950 s each on 16 vCPUs (AMD EPYC, Intel Xeon).", "r²SCAN response to a field in VASP, 4 runs (100 atoms): 1,319 to 2,575 s each on 16 vCPUs (AMD EPYC).", "r²SCAN+rVV10 force constants in VASP, 4 runs (100 atoms): 460 to 742 s each on 16 vCPUs (AMD EPYC).", "r²SCAN+rVV10 elastic constants in VASP, 6 runs (100 atoms): 591 to 1,138 s each on 16 vCPUs (AMD EPYC).", "HSE06 levels in VASP, 4 runs (100 atoms): 125 to 269 s each on 16 vCPUs (AMD EPYC, Intel Xeon).", "r²SCAN optical spectrum in VASP, 4 runs (100 atoms): 526 to 951 s each on 16 vCPUs (AMD EPYC, Intel Xeon)."]}